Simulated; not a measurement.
{"material": "amorphous SiO₂/largely crystalline HfO₂ with an oxide layer of 75% U and 25% Al", "family": "dipole layers between amorphous silica and largely crystalline hafnia", "design": {"dopant": "U", "codopant": "Al", "share": 25}, "added_cations_1e14_per_cm2": {"Al": 1.81, "U": 5.44}, "method": "Learned potentials made this structure. NEP89 quenched the two films, and PET-MAD relaxed them, and then, with every mass set to 25 u, melted the middle of the stack at 5000 K, held it at 3200 K for 4.5 ps, cooled it to 1400 K in 9 ps and then to 100 K, and relaxed it. r²SCAN at 500 eV (PAW, Γ point, dipole correction) then relaxed it for up to 12 steps, towards 0.12 eV/Å. Atoms tagged 0 stayed where the potentials put them, and those tagged 2 moved as one body. The undoped stacks' and crystalline oxides' values were calculated beforehand in the DFT code, with the same PAW files. A threshold shift is the vacuum step of a blank, which is the same stack with a layer of HfO₂, less this stack's.", "check_against_measurements": "This method missed its check: for six elements, differences between mean shifts were 0.32 V off, where 0.25 was allowed and predicting no change gives 0.44. That supports a large change's direction, and not its size. The other quantities are unchecked. Measured with Al alone, in other stacks: +40 mV for each 10¹⁴/cm² (Suarez-Segovia et al., IEEE Electron Device Letters), and +0.12 V for 0.56 nm of its oxide (Zheng et al., IEEE Transactions on Electron Devices, 2022). No measured shift was compared for U.", "limits": "There is no silicon channel, gate metal or fixed charge, and the layer was put at the interface by hand. The potentials have no explicit long-range electrostatics. PET-MAD's energies favour large dipoles more than r²SCAN's do, so it probably exaggerates differences between layers. The slab's free faces can set its gap. The melt's height is fixed by an assumed volume for each oxide, which the added thickness mostly repeats.", "note": "This is one small glass. Its step scatters from glass to glass by 0.6 to 1.2 V, depending on the layer, so only the mean of many is a prediction. A state's shares are as the DFT code divides it among the atoms, and another division would give other shares.", "zero_of_the_shifts": "The blank only adds HfO₂ to HfO₂, which should shift nothing, yet its vacuum step lies 0.26 ± 0.05 V from that of the stack with no layer, for an unknown cause. So the zero of these shifts is unsure by about that much, and those from the blank were mostly more negative than the measured ones. This layer's mean shift is negative from the blank and positive from the stack with no layer, so the calculation doesn't show which way it moves a threshold.", "threshold_shift_of_all_cells_V": {"mean": -0.113, "standard_error": 0.063, "cells": 118, "mean_from_the_stack_with_no_layer": 0.161}, "r2SCAN": {"vacuum_step_hafnia_less_silica_eV": -0.817, "slab_gap_eV": 1.671, "highest_filled_state_shares": {"Si": 0.0, "O": 0.95, "Hf": 0.04, "Al": 0.0, "U": 0.01}, "lowest_empty_state_shares": {"Si": 0.0, "O": 0.08, "Hf": 0.0, "Al": 0.0, "U": 0.92}, "threshold_shift_V": -0.145, "largest_force_left_eV_per_angstrom": 0.102, "dopants": {"Al": {"effective_coordination_number": 3.94, "oxygen_bond_angstrom": 1.756, "share_of_its_oxygens_on_Si": 0.25, "share_of_its_oxygens_on_Hf": 0.38}, "U": {"effective_coordination_number": 4.26, "oxygen_bond_angstrom": 1.997, "share_of_its_oxygens_on_Si": 0.21, "share_of_its_oxygens_on_Hf": 0.46}}, "Si_O_Si_bridges": 42, "oxygens_on_one_Si": 12, "O_O_bonds": 0}, "structure_from_the_learned_potentials": {"cell_angstrom": [10.5, 10.5, 30.0], "elements": "Si O Si O O Si Si O Si O O O O Si O Si O O O O Si O Si O O Si Si Si O O O O Si O O Si O O O Si O O O Si O Si O O O O O O O Si Si O O O O O O O Si Si Si O Si O O Si O O Hf Hf Hf Hf Hf O O O Hf Hf O Hf Hf O O O O O O Hf O O O O O O Hf Hf O Hf O O O O O O Hf O O O Hf O Hf O Hf Hf O O O O O Hf O Hf O O O O O Hf Hf O Hf Hf O O O O O O O O Al O U O O O U U O O O Al O O O O O O O O O U O U U O O O O", "tags": "11110010100100000000010111100001010100101010001010110011000111111111001122212222211122112112121211111212111212122212112122121212122112212111212211111111111111111111111111111", "positions_angstrom": [[6.904, 4.762, 9.005], [3.007, 0.191, 11.987], [5.644, 4.035, 13.169], [8.85, 6.582, 11.6], [0.617, 8.298, 5.71], [5.634, 7.336, 8.39], [5.79, 0.514, 17.251], [6.863, 6.361, 8.84], [0.02, 9.877, 13.167], [8.092, 10.269, 7.786], [0.619, 5.64, 5.845], [5.048, 8.037, 9.723], [3.835, 1.949, 5.219], [0.667, 4.243, 6.675], [4.625, 6.351, 7.564], [8.202, 0.136, 6.191], [4.425, 3.103, 7.461], [7.179, 9.641, 5.379], [0.771, 4.534, 8.274], [8.822, 2.155, 8.42], [4.677, 1.736, 8.299], [7.944, 8.466, 10.152], [8.435, 2.931, 7.053], [2.861, 7.072, 14.668], [5.074, 8.209, 19.186], [4.482, 3.564, 10.437], [2.605, 9.136, 11.655], [1.352, 7.004, 6.305], [7.817, 1.752, 6.068], [5.42, 7.312, 5.218], [9.778, 3.491, 6.353], [10.372, 8.584, 10.059], [3.579, 0.453, 5.862], [7.112, 4.777, 13.003], [2.006, 3.444, 6.243], [5.426, 8.061, 11.305], [9.753, 10.49, 5.711], [1.272, 7.04, 7.939], [6.175, 6.659, 11.604], [5.799, 8.831, 5.784], [3.945, 8.253, 12.065], [2.869, 7.014, 5.757], [1.129, 6.138, 10.437], [7.788, 0.97, 8.834], [6.238, 1.427, 8.623], [0.658, 9.84, 6.207], [7.684, 4.608, 10.423], [2.009, 0.063, 5.653], [9.493, 6.408, 9.025], [0.725, 9.852, 7.816], [7.964, 0.534, 10.387], [6.342, 9.338, 11.804], [3.978, 0.544, 7.44], [3.627, 3.347, 6.065], [9.204, 7.458, 10.232], [2.349, 9.076, 10.036], [5.976, 8.555, 7.377], [4.214, 4.76, 5.466], [7.401, 4.099, 7.576], [5.054, 0.097, 13.969], [1.686, 8.129, 17.124], [3.993, 2.091, 9.766], [7.487, 5.662, 11.682], [0.575, 5.998, 8.959], [7.865, 9.664, 11.268], [5.406, 4.284, 9.345], [0.926, 9.608, 9.409], [9.385, 4.519, 20.892], [4.566, 9.791, 5.301], [4.319, 6.324, 5.961], [5.777, 7.462, 14.607], [3.134, 4.327, 10.741], [6.892, 4.441, 23.25], [9.48, 2.687, 24.349], [4.229, 9.69, 24.342], [5.342, 3.708, 17.48], [9.482, 9.687, 24.346], [8.333, 0.941, 24.774], [5.483, 6.188, 22.766], [2.761, 6.19, 22.961], [1.646, 4.44, 23.253], [0.962, 9.801, 16.594], [9.096, 2.726, 19.076], [5.191, 2.65, 20.727], [9.479, 6.186, 24.348], [5.523, 4.443, 24.725], [1.259, 7.898, 21.123], [4.772, 5.115, 18.787], [0.273, 7.942, 24.715], [3.8, 2.79, 19.082], [4.137, 4.3, 21.238], [1.646, 7.941, 23.245], [1.167, 3.52, 18.861], [8.331, 4.44, 24.777], [1.406, 4.478, 21.153], [0.272, 4.436, 24.723], [2.864, 2.598, 12.818], [9.463, 0.746, 20.617], [7.93, 4.487, 19.221], [2.918, 0.879, 19.187], [1.579, 6.068, 18.857], [6.895, 7.935, 23.247], [5.54, 2.858, 14.263], [2.759, 2.692, 22.965], [10.355, 9.838, 18.419], [1.161, 4.91, 16.183], [6.679, 4.437, 21.037], [0.234, 2.682, 22.767], [0.06, 2.828, 20.503], [8.013, 6.186, 22.955], [3.49, 6.601, 20.293], [5.48, 2.698, 22.766], [6.896, 0.94, 23.247], [2.758, 9.691, 22.954], [5.583, 9.78, 20.594], [5.522, 0.942, 24.714], [3.027, 7.66, 18.549], [2.906, 4.606, 19.713], [8.333, 7.933, 24.774], [1.574, 5.166, 13.195], [8.008, 2.692, 22.96], [3.082, 7.944, 24.772], [8.034, 7.821, 16.903], [4.229, 2.692, 24.351], [9.636, 5.504, 18.596], [1.643, 0.94, 23.247], [2.564, 9.393, 19.443], [3.082, 0.939, 24.773], [3.998, 4.645, 16.236], [0.231, 9.691, 22.761], [5.523, 7.941, 24.718], [5.429, 6.144, 20.656], [7.872, 1.114, 19.299], [3.082, 4.444, 24.782], [4.231, 6.191, 24.351], [0.029, 6.162, 20.518], [5.482, 9.686, 22.758], [9.464, 7.897, 20.311], [6.732, 1.0, 21.07], [6.285, 7.948, 21.277], [0.238, 6.186, 22.768], [1.447, 1.121, 20.691], [0.273, 0.935, 24.721], [8.005, 9.688, 22.965], [1.654, 4.881, 11.464], [7.251, 9.596, 19.347], [4.32, 8.425, 15.032], [0.792, 0.63, 10.011], [5.388, 3.297, 11.731], [2.935, 9.837, 15.298], [2.703, 4.964, 14.795], [6.587, 7.943, 17.925], [2.01, 0.749, 17.432], [7.052, 6.397, 19.297], [4.406, 5.033, 13.522], [0.595, 4.914, 17.827], [0.674, 3.401, 11.213], [4.186, 0.864, 20.94], [0.447, 0.904, 12.806], [5.723, 9.601, 16.46], [4.973, 0.287, 18.665], [9.038, 9.612, 12.415], [4.373, 7.451, 17.002], [7.347, 0.884, 17.393], [4.982, 1.753, 16.577], [0.159, 9.538, 20.376], [6.48, 2.728, 19.131], [3.934, 1.428, 14.527], [1.768, 1.791, 11.427], [7.09, 4.46, 17.35], [2.683, 2.552, 15.257], [0.027, 9.711, 14.777], [1.227, 8.896, 12.511]]}, "structure_after_r2SCAN": {"cell_angstrom": [10.5, 10.5, 30.0], "elements": "Si O Si O O Si Si O Si O O O O Si O Si O O O O Si O Si O O Si Si Si O O O O Si O O Si O O O Si O O O Si O Si O O O O O O O Si Si O O O O O O O Si Si Si O Si O O Si O O Hf Hf Hf Hf Hf O O O Hf Hf O Hf Hf O O O O O O Hf O O O O O O Hf Hf O Hf O O O O O O Hf O O O Hf O Hf O Hf Hf O O O O O Hf O Hf O O O O O Hf Hf O Hf Hf O O O O O O O O Al O U O O O U U O O O Al O O O O O O O O O U O U U O O O O", "tags": "11110010100100000000010111100001010100101010001010110011000111111111001122212222211122112112121211111212111212122212112122121212122112212111212211111111111111111111111111111", "positions_angstrom": [[6.905, 4.762, 9.0], [3.033, 0.148, 11.924], [5.699, 4.017, 13.123], [8.876, 6.576, 11.582], [0.617, 8.298, 5.71], [5.634, 7.336, 8.39], [5.997, 0.413, 17.098], [6.863, 6.361, 8.84], [0.064, 9.812, 13.14], [8.092, 10.269, 7.786], [0.619, 5.64, 5.845], [5.055, 8.038, 9.722], [3.835, 1.949, 5.219], [0.667, 4.243, 6.675], [4.625, 6.351, 7.564], [8.202, 0.136, 6.191], [4.425, 3.103, 7.461], [7.179, 9.641, 5.379], [0.771, 4.534, 8.274], [8.822, 2.155, 8.42], [4.677, 1.736, 8.299], [7.965, 8.464, 10.128], [8.435, 2.931, 7.053], [2.975, 7.033, 14.622], [5.258, 8.096, 19.101], [4.503, 3.521, 10.446], [2.63, 9.085, 11.615], [1.352, 7.004, 6.305], [7.817, 1.752, 6.068], [5.42, 7.312, 5.218], [9.778, 3.491, 6.353], [10.397, 8.562, 10.057], [3.579, 0.453, 5.862], [7.161, 4.748, 12.965], [2.006, 3.444, 6.243], [5.461, 8.041, 11.293], [9.753, 10.49, 5.711], [1.272, 7.04, 7.939], [6.205, 6.634, 11.573], [5.799, 8.831, 5.784], [3.981, 8.225, 12.065], [2.869, 7.014, 5.757], [1.151, 6.102, 10.432], [7.788, 0.97, 8.834], [6.238, 1.427, 8.623], [0.658, 9.84, 6.207], [7.714, 4.596, 10.399], [2.009, 0.063, 5.653], [9.502, 6.4, 9.016], [0.725, 9.852, 7.816], [7.971, 0.526, 10.385], [6.375, 9.31, 11.797], [3.978, 0.544, 7.44], [3.627, 3.347, 6.065], [9.217, 7.454, 10.217], [2.372, 9.011, 9.999], [5.976, 8.555, 7.377], [4.214, 4.76, 5.466], [7.401, 4.099, 7.576], [5.148, 0.132, 13.904], [1.873, 8.088, 17.044], [4.005, 2.059, 9.769], [7.523, 5.65, 11.658], [0.583, 5.992, 8.957], [7.892, 9.651, 11.259], [5.412, 4.278, 9.368], [0.951, 9.573, 9.395], [9.625, 4.446, 20.77], [4.566, 9.791, 5.301], [4.319, 6.324, 5.961], [5.862, 7.407, 14.462], [3.135, 4.248, 10.757], [7.165, 4.357, 23.108], [9.752, 2.604, 24.206], [4.502, 9.606, 24.199], [5.551, 3.65, 17.325], [9.754, 9.604, 24.204], [8.606, 0.857, 24.632], [5.756, 6.105, 22.623], [3.034, 6.106, 22.819], [1.918, 4.357, 23.11], [1.117, 9.74, 16.519], [9.338, 2.614, 18.984], [5.457, 2.563, 20.588], [9.752, 6.103, 24.206], [5.796, 4.36, 24.583], [1.517, 7.803, 20.967], [5.02, 5.061, 18.627], [0.546, 7.859, 24.572], [4.053, 2.728, 18.93], [4.399, 4.216, 21.09], [1.919, 7.857, 23.103], [1.402, 3.448, 18.726], [8.604, 4.357, 24.634], [1.653, 4.399, 21.014], [0.545, 4.352, 24.58], [2.862, 2.568, 12.829], [9.682, 0.564, 20.509], [8.159, 4.392, 19.081], [3.165, 0.835, 19.03], [1.805, 6.001, 18.73], [7.168, 7.852, 23.104], [5.566, 2.92, 14.289], [3.031, 2.609, 22.822], [10.49, 9.837, 18.293], [1.313, 4.888, 16.067], [6.932, 4.354, 20.874], [0.507, 2.599, 22.624], [0.317, 2.774, 20.386], [8.286, 6.103, 22.812], [3.719, 6.5, 20.173], [5.753, 2.615, 22.623], [7.169, 0.857, 23.104], [3.031, 9.607, 22.811], [5.834, 9.683, 20.447], [5.795, 0.858, 24.571], [3.218, 7.608, 18.47], [3.156, 4.535, 19.588], [8.605, 7.85, 24.632], [1.614, 5.15, 13.184], [8.281, 2.608, 22.818], [3.355, 7.86, 24.63], [8.166, 7.633, 16.723], [4.502, 2.608, 24.209], [9.858, 5.416, 18.481], [1.916, 0.856, 23.105], [2.724, 9.351, 19.346], [3.355, 0.855, 24.63], [4.139, 4.641, 16.129], [0.504, 9.608, 22.619], [5.796, 7.857, 24.575], [5.681, 6.077, 20.521], [8.129, 0.992, 19.109], [3.355, 4.36, 24.64], [4.504, 6.107, 24.208], [0.256, 6.095, 20.412], [5.754, 9.602, 22.616], [9.734, 7.857, 20.157], [7.007, 0.898, 20.888], [6.572, 7.872, 21.129], [0.511, 6.102, 22.626], [1.681, 1.063, 20.546], [0.545, 0.852, 24.578], [8.278, 9.604, 22.822], [1.669, 4.849, 11.464], [7.416, 9.482, 19.084], [4.429, 8.392, 14.906], [0.828, 0.591, 10.013], [5.421, 3.212, 11.725], [3.037, 9.834, 15.166], [2.827, 4.906, 14.707], [6.729, 7.793, 17.745], [2.223, 0.676, 17.308], [7.293, 6.312, 19.146], [4.452, 5.041, 13.364], [0.815, 4.845, 17.726], [0.693, 3.356, 11.253], [4.441, 0.779, 20.783], [0.509, 0.839, 12.766], [5.947, 9.506, 16.291], [5.16, 0.163, 18.5], [9.078, 9.576, 12.39], [4.56, 7.43, 16.889], [7.539, 0.845, 17.214], [5.137, 1.643, 16.461], [0.446, 9.479, 20.259], [6.719, 2.634, 18.959], [3.996, 1.398, 14.51], [1.8, 1.76, 11.406], [7.292, 4.408, 17.203], [2.778, 2.511, 15.284], [0.095, 9.648, 14.742], [1.266, 8.836, 12.476]]}, "run_times": ["melt and quench of 2 cells with the learned potential PET-MAD, 64 runs (173 atoms): 2,999 to 6,741 s each on 4 vCPUs (AMD EPYC, Intel Xeon).", "r²SCAN relaxation, 126 runs (173 atoms): 633 to 6,068 s each on 16 vCPUs (AMD EPYC, Intel Xeon).", "HSE06 single point, 4 runs (173 atoms): 687 to 966 s each on 16 vCPUs (AMD EPYC, Intel Xeon)."]}